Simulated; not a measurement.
{"formula": "InP", "space_group": "F-43m", "property": "the optical frequencies, with the atoms that move in each", "method": {"name": "lattice dynamics at Γ, starting from the crystal as relaxed in revPBE+D3", "program": "our DFT code", "run_in": "revPBE+D3", "as_run": ["Our DFT code calculated the vibrations at Γ by perturbation theory in revPBE+D3, for the relaxed crystal."], "in_general": "The harmonic frequencies at the zone centre of the primitive cell are calculated in the ground state's own method and magnetic order, for a metal or an insulator. They leave out the longitudinal shift, anharmonicity and the rest of the zone, so they can't show that a crystal is stable. Against 15 or more crystals' measurements, r²SCAN's and HSE06's highest frequency was typically 2 or 3% off, more if soft. Our DFT code gives the force constants, or VASP the forces on displaced atoms, from which our own scripts take them. The scripts impose the crystal's symmetry and the acoustic sum rule, and find the modes."}, "notes": ["Our DFT code calculated the vibrations at Γ by perturbation theory in revPBE+D3, for the relaxed crystal."], "values": {"lowest_optical_vibration_at_Γ_in_cm⁻¹": 302, "highest_vibration_at_Γ_without_the_longitudinal_shift_in_cm⁻¹": 302}, "structure": {"cell": {"a": 5.871}, "sites": [["In", "4a", 0, 0, 0], ["P", "4c", 0.25, 0.25, 0.25]], "relaxed_in": "revPBE+D3", "starting_structure": "a measured one from the Crystallography Open Database"}, "notes_on_the_results": {"notes": ["Optical vibrations at Γ in cm⁻¹: 302 (×3). Its kinetic energy is 79% P and 21% In. In a polar crystal these are the transverse frequencies.", "Each element's frequency in cm⁻¹, if one of its atoms moved in every primitive cell, all in step, with the other atoms held, as a root mean square over sites and directions: In 139 and P 268. The root mean square of all the frequencies at Γ, with the three acoustic ones as zero, is 214 cm⁻¹."]}, "run_times": {"this_calculation": ["Our DFT code, revPBE+D3 DFPT Γ-point phonons with their ground state (2 atoms, 9×9×9 k-mesh): 3 s on 4 vCPUs (Intel Xeon)."]}}